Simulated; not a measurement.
{"formula": "V5Ga4", "space_group": "I4/mmm", "property": "magnetic ground state among collinear orders", "method": {"name": "r²SCAN", "program": "dft", "known_error": "On metals of V to Ni other than oxides and halides in our tests, it told rightly whether a magnet has a net moment or is an antiferromagnet in 82 of 96, made strong magnets' net moments 14% too large on average, and gave moments to 13 of 22 that have no magnetic order. Its competing phases and elements may have used any of our builds. Put on one zero, their energies agreed within 0.13 meV per atom in nine of ten, but about one magnetic run in fifty ended in another state."}, "notes": ["The moments are spins alone, and a site's is that within a sphere whose radius is about 0.4 of its atom's shortest bond.", "A label such as V1 counts that element's sites, in the structure's order.", "The polarisation is averaged over about 0.1 eV.", "Moments that are too large can reverse the polarisation's sign, as they do in iron.", "In our tests r²SCAN made most magnetic metals' net moments too large, a few by over half. A weak moment can be several times too large, and even a large one may not be real."], "caution": "Some of these results are doubtful; see the notes after them.", "values": {"magnetic_order": "ferrimagnetic", "kind_of_order_is_decided_in_this_method": true, "net_moment_μB_per_formula_unit": 0.93, "magnetisation_T": 0.086, "site_moments_μB": {"V1": 0.8, "V2": [1.24, -1.24]}, "spin_polarisation_at_fermi_level_percent": 50, "list_of_orders": [{"order": "the ground state's order (spins opposed in all of the V2–V2 pairs at 2.65 Å and half of the V1–V2 pairs at 2.92 Å)", "energy_meV_per_magnetic_atom": -38}, {"order": "spins opposed in half of the V2–V2 pairs at 2.65 Å and all of the V1–V2 pairs at 2.92 Å (0.6 to 1.5 μB on V)", "energy_meV_per_magnetic_atom": -14.1}, {"order": "spins opposed in all of the V2–V2 pairs at 2.65 Å and all of the V1–V2 pairs at 2.92 Å (0.8 μB on V)", "energy_meV_per_magnetic_atom": -8.2}, {"order": "parallel spins on V1 with V2 opposed (0.3 to 0.9 μB on V)", "energy_meV_per_magnetic_atom": 0}]}, "structure": {"cell": {"a": 8.786, "c": 3.285}, "sites": [["V", "2a", 0, 0, 0], ["V", "8i", 0.3328, 0, 0], ["Ga", "8h", 0.3318, 0.3318, 0]], "relaxed_in": "r²SCAN", "starting_structure": "a calculated one from the Alexandria database"}, "ground_state": {"method": "r²SCAN", "program": "dft", "energy_above_hull_meV_per_atom": 74}, "notes_on_the_results": {"notes": ["By their coarse meshes of k-points, the list's energies can be several meV off.", "Another structure of this formula, one built by analogy with a form of Nb₅Ga₄, in space group P6_3/mcm, lies 31 meV per atom below the crystal.", "Spins are opposed in all of the V2–V2 pairs at 2.65 Å and in half of the V1–V2 pairs at 2.92 Å.", "This is the lowest state found from 19 collinear starts. The list's distances and energies, per V, are from rougher runs with fewer k-points, on one structure close to the final one. With the two compared states relaxed and with the full k-points, this state lies 34 meV per V below the state whose large V spins are parallel.", "In its magnetic order, a distortion strains the crystal by up to 2.0% and shifts atoms by up to 0.07 Å, which is averaged out in the structure that is given."]}}